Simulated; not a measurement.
{"fragment": "Co(tmeda)Cl2", "formula": "CoC6H16N2Cl2", "covered_by": "I*, 9 in the cell, or 6.1 a nm²", "abbreviations": {"tmeda": "tetramethylethylenediamine, C6H16N2"}, "face": "CoSi₂(111)", "about": "Part of a network of reactions for the thermal atomic layer deposition of CoSi2 on itself. The slab was cut from the crystal at rev-vdW-DF2's lattice (a = 5.349 Å), and is 10.7 Å thick, with its lowest 50% of atoms held and Si outermost. In rev-vdW-DF2 it had the lowest surface energy of 18 endings of 9 low-index faces that aren't polar, each in its smallest cell, at chemical potentials midway between those of the film's equilibria with its two neighbouring solids. In rev-vdW-DF2's tests of this slab with Cl, CO and an adatom, a finer k-mesh than the energies' moved an energy of adsorption by up to 0.02 eV (1.6%), a wider cell (where the site was the same) by 0.01 eV (1.2%), and more held layers by 0.09 eV (7.5%), where the percentages are of those energies' mean size.", "method": "Plane-wave PAW DFT in our DFT code. rev-vdW-DF2 made the structures and vibrations, from starts that learned potentials proposed, and r²SCAN+rVV10, optB88-vdW and RPBE are single points on those structures. optB88-vdW is close kin to rev-vdW-DF2, so their agreement shows little. RPBE has no dispersion, so it binds large fragments too weakly, to the slab and to each other. A star marks what is adsorbed. Energies are electronic, with no zero-point energy unless they say so. PET-MAD ran with D3 dispersion. The slab is Co48Si96, with its lowest 72 atoms held, in a cell of 1.49 nm² by 32.5 Å, with a dipole correction. Its k-mesh is 2×2 shifted for structures and 3×3 shifted for energies, which are extrapolated from a Gaussian smearing of 0.2 eV. Each energy had a search for lower electronic states. rev-vdW-DF2's also tested for a magnet, and the other methods have spin only where it found one. In a bond or a structure the slab's atoms are marked (s) and the layer's (l), and z is from the slab's highest atom under the layer alone. Atoms count as bonded within 1.22 times the sum of their covalent radii plus 0.1 Å, and hollows of different stacking aren't told apart. Wavenumbers are with the slab held still, so by the reduced mass the stretch of a bond to one of its atoms is too low, by up to about half where that atom is much the lighter. The layer is held still too, so the stretch of a heavy atom's bond to one of its light atoms can be several times too low. The layer's copies are spectators, and whatever the equation names is added to them. Every structure has that same count, which stay whole on the slab but are arranged anew, and its energy is taken against the layer alone, as its own search arranged it, which needn't be the lowest way. What is added can squeeze the spectators into the rest of a small cell, which can cost more than on a wide face at this coverage. Only a metal atom that is added, bare or in a complex, may bond to spectators, and not if one of its ligands is their like. Any other bond to one counts as another species, and so as another step. Whether such a layer would form, or last at a process's temperature, isn't tested here.", "the_layer_alone_in_rev-vdW-DF2": {"copies_by_their_bonds": {"I to 1 Co and 1 Si": 3, "I to 1 Si": 3, "I to 1 Co and 2 Si": 3}}, "known_errors": ["Against 9 binding energies of H, O and small molecules on Ru, Rh and Ir, derived from measurements, the mean absolute error was 0.33 eV (29% of the mean size) in rev-vdW-DF2, 0.49 (43%) in r²SCAN+rVV10, 0.33 (29%) in optB88-vdW and 0.29 (25%) in RPBE. In rev-vdW-DF2, all of them were too strong. RPBE's error is mostly that of NH₃ and two alkanes, which it binds too weakly or not at all. In rev-vdW-DF2, 7 differences between them of over 0.2 eV (0.61 on average) were 25% off, and 100% had the right sign. So rev-vdW-DF2 missed our pass mark (0.2 eV and 25%, with differences under 50% off and 85% right in sign). Trends between faces are barely tested. No measured case had a halogen, a precursor or a large ligand, or was on Mo or a compound.", "In all 26 whole reactions that were checked against tabulated enthalpies (of metal halides, carbonyls and RuO₄), all four methods put the way from the gaseous precursor to the film too far uphill, by a mean 1.6 to 1.9 eV a molecule (47% to 57% of the mean size). Their spread doesn't show this error, and how it's shared among the steps is unknown.", "That check is of clean faces. Among spectators only two values were checked, water's binding among O on Ru and CO's barrier to burning among O on Rh (with 0.44 of a layer, against the measured 0.5), and the mean absolute error was 0.18 eV (20% of the mean size) in rev-vdW-DF2, 0.33 (37%) in r²SCAN+rVV10, 0.18 (21%) in optB88-vdW and 0.27 (30%) in RPBE. These are too few for a pass.", "A lower arrangement may exist. A fragment that is no step's reactant has seldom had such a start.", "Of 161 random states and tops on covered faces, a search twice as long from another seed found one lower by over 0.1 eV for 29 (18%), by 1.12 eV at most, and only a higher one for 25. It found one for 1 of the 2 that had none.", "In 14 random cases with no spin in the narrower cells, VASP's r²SCAN+rVV10 gave the saddles' heights over their two ends within 0.008 eV of this program's on average (1.0% of their mean size), and 0.04 eV at worst."], "search": "The learned potential PET-MAD relaxed 112 starts, and then 96 changes to the lowest. The starts brought the free molecule down onto the layer or into a hole in it, or took its poses from the clean face, so a lower form may lie behind a barrier. Some were set aside, as two spectators came within bonding distance (27 starts); a spectator rose out of contact with the slab (10 starts); it broke up (4 starts). Another learned potential relaxed the lowest again. DFT relaxed 6 of the proposed structures.", "reaction": "Co(tmeda)Cl2(g) → Co(tmeda)Cl2*", "its_energy_eV": {"covered": {"rev-vdW-DF2": -0.37, "r²SCAN+rVV10": -0.08, "optB88-vdW": -0.56, "RPBE": 0.95, "range": "1.51 eV, 308% of their mean size (0.48 eV without RPBE)", "signs": "differ, but only by RPBE's"}, "clean": {"rev-vdW-DF2": -2.35, "r²SCAN+rVV10": -2.3, "optB88-vdW": -2.35, "RPBE": -0.3}}, "rise_from_the_clean_face_eV": {"rev-vdW-DF2": 1.99, "r²SCAN+rVV10": 2.22, "optB88-vdW": 1.79, "RPBE": 1.25, "range": "0.97 eV, 54% of their mean size (0.43 eV without RPBE)", "signs": "agree"}, "entrance": "PET-MAD pressed the molecule through the layer onto the slab and lifted it off in several ways, and DFT relaxed only the highest point of the lowest one or two, with the height of its centre held and springs that keep its bonds from stretching far, which can raise it. A point whose layer then moved by over 0.8 Å is passed over, so the easiest way in may be lower. It lay 2.7 Å from the slab, and at 0.10 eV against the free molecule in rev-vdW-DF2. So no clear barrier over the gas was seen, but the potential may hide one further in.", "in_rev-vdW-DF2": {"bonded": "it lies clear of the slab", "bonded_on_the_clean_face": "Co to 1 Co and 2 Si; N to 1 Si; Cl to 1 Si (×2)", "bonds_to_the_slab_Å": "none, and the nearest contact is 4.55 Å", "own_bonds_Å": {"Co1–N6": 2.02, "C2–N6": 1.48, "N6–C7": 1.49, "N6–C11": 1.49, "C11–C14": 1.51, "Co1–N17": 2.02, "C14–N17": 1.49, "N17–C18": 1.49, "N17–C22": 1.48, "Co1–Cl26": 2.16, "Co1–Cl27": 2.17}, "bader_charge_e": 0.06, "bader_charges_e": {"Co1": 0.87, "C2": 0.29, "N6": -0.92, "C7": 0.26, "C11": 0.3, "C14": 0.29, "N17": -0.92, "C18": 0.28, "C22": 0.28, "Cl26": -0.55, "Cl27": -0.56}, "work_function_eV": {"the_layer_alone": 4.74, "with_it": 3.83}, "moment_of_the_cell_μB": 1.08, "wavenumbers_cm-1": "20 22 33 41 51 55 70 90 133 183 191 200 212 228 237 240 263 286 287 291 304 350 367 394 405 437 451 484 500 590 755 791 922 936 971 980 990 1029 1041 1077 1082 1105 1149 1174 1189 1221 1228 1259 1267 1330 1368 1379 1380 1406 1412 1418 1420 1433 1440 1441 1443 1450 1451 1463 1465 2910 2911 2914 2917 2924 2933 2982 3003 3011 3015 3016 3022 3052 3062 3065 3066", "to_the_nearest_spectators_Å": ["H9–I(l) 3.08", "H16–I(l) 3.20", "C22–I(l) 3.58"], "structure_Å": "Co1 0.00 0.00 5.79; C2 -2.25 -1.23 7.24; H3 -2.02 -2.18 6.75; H4 -1.62 -1.12 8.13; H5 -3.32 -1.20 7.52; N6 -1.96 -0.12 6.29; C7 -2.77 -0.32 5.06; H8 -2.62 0.51 4.36; H9 -2.45 -1.25 4.57; H10 -3.84 -0.38 5.33; C11 -2.32 1.17 6.93; H12 -2.02 1.13 7.98; H13 -3.42 1.31 6.91; C14 -1.61 2.29 6.21; H15 -1.79 3.26 6.69; H16 -1.95 2.37 5.16; N17 -0.15 1.98 6.18; C18 0.47 2.29 7.49; H19 0.02 1.68 8.28; H20 0.32 3.36 7.72; H21 1.54 2.06 7.43; C22 0.49 2.82 5.14; H23 1.56 2.60 5.11; H24 0.04 2.59 4.16; H25 0.32 3.89 5.37; Cl26 2.16 0.12 5.75; Cl27 0.04 -2.09 5.18; I(l) -2.48 -3.49 2.45; I(l) -2.47 4.06 2.49; I(l) 1.50 4.41 2.09"}, "notes": ["Co(tmeda)Cl2* is bound differently on the clean face (Co to 1 Co and 2 Si; N to 1 Si; Cl to 1 Si (×2)), so the two faces' values are of unlike states."], "doubts": ["Some of these results are doubtful; see the notes after them."], "notes_on_the_results": {"doubts": ["In rev-vdW-DF2 2 of 6 starts of Co(tmeda)Cl2* didn't stay as they were. The lowest of those became Co(tmeda)Cl* + Cl*, 0.20 eV above the given state, which may be short-lived.", "In rev-vdW-DF2 2 of 6 starts of Co(tmeda)Cl2* on the clean face didn't stay as they were. The lowest of those became Co(tmeda)Cl* + Cl*, 0.12 eV above the given state, which may be short-lived."]}, "run_times": ["a search for a fragment's layers with the learned potential PET-MAD (158 atoms): 3,680 s on 16 vCPUs (AMD EPYC).", "anneals by molecular dynamics, and relaxations with a learned potential, and not DFT (153 atoms): 101 s on one shared H100.", "relaxations with a learned potential, and not DFT, 2 runs (153 to 180 atoms): 2 to 3 s each on one shared H100.", "rev-vdW-DF2 relaxation of a slab in our DFT code, 11 runs (153 to 180 atoms): 104 to 5,496 s each on 16 vCPUs (AMD EPYC, Intel Xeon).", "rev-vdW-DF2 single point on a slab in our DFT code, with a search for lower electronic states, 3 runs (153 atoms): 51 to 1,622 s each on 16 vCPUs (AMD EPYC, Intel Xeon).", "a search for a fragment's poses with the learned potential PET-MAD (171 atoms): 2,163 s on 16 vCPUs (Intel Xeon).", "a search for a fragment's poses among spectators with the learned potential PET-MAD (180 atoms): 4,411 s on 16 vCPUs (AMD EPYC).", "a search for spectators' places around a held fragment with the learned potential PET-MAD (180 atoms): 1,090 s on 16 vCPUs (Intel Xeon).", "r²SCAN+rVV10 single point on a slab in our DFT code, with a search for lower electronic states (153 atoms): 855 s on 16 vCPUs (Intel Xeon).", "optB88-vdW single point on a slab in our DFT code, with a search for lower electronic states (153 atoms): 143 s on 16 vCPUs (AMD EPYC).", "RPBE single point on a slab in our DFT code, with a search for lower electronic states (153 atoms): 178 s on 16 vCPUs (Intel Xeon).", "rev-vdW-DF2 single point on a slab in our DFT code, with a search for lower electronic states, 2 runs (180 atoms): 534 to 748 s each on 32 vCPUs (AMD EPYC).", "rev-vdW-DF2 force constants of an adsorbate by finite differences in our DFT code, 5 runs (180 atoms): 2,183 to 5,733 s each on 16 vCPUs (AMD EPYC, Intel Xeon).", "r²SCAN+rVV10 single point on a slab in our DFT code, with a search for lower electronic states, 2 runs (180 atoms): 586 to 1,240 s each on 32 vCPUs (AMD EPYC).", "optB88-vdW single point on a slab in our DFT code, with a search for lower electronic states, 2 runs (180 atoms): 459 to 2,081 s each on 32 vCPUs (AMD EPYC, Intel Xeon).", "RPBE single point on a slab in our DFT code, with a search for lower electronic states, 2 runs (180 atoms): 382 to 498 s each on 32 vCPUs (AMD EPYC).", "rev-vdW-DF2 relaxation with a molecule's height held in our DFT code, with the learned potential PET-MAD choosing the steps, 2 runs (180 atoms): 1,258 to 4,318 s each on 16 vCPUs (AMD EPYC, Intel Xeon)."]}